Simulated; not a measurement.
{"formula": "C2H7N5O4", "space_group": "P2_1/c", "property": "relaxed structure and formation energy", "method": {"name": "r²SCAN+rVV10", "program": "dft", "known_error": "On molecular and organic crystals with hydrogen in our tests, none with a Hubbard U, it put 14 formation energies 0.1 eV per atom below their measured enthalpies, and made volumes 5% too small, on average. Its competing phases and elements may have used any of our builds. Put on one zero, their energies agreed within 0.13 meV per atom in nine of ten, but about one magnetic run in fifty ended in another state."}, "notes": ["The hull is built from a list of measured and predicted phases of these elements, in the same method. Most of those were relaxed by a learned potential and then loosely by DFT, which in a few left the potential's cell as it was.", "The formation energy leaves out zero-point energy, which matters with so much hydrogen, and in our tests those of compounds rich in N–H bonds lay 0.06 to 0.19 eV per atom below their measured enthalpies.", "The cohesive energy is relative to free atoms, and not to free molecules.", "An organic compound can lie far above the hull and still keep, since its bonds change only over high barriers.", "The groups are judged by their atoms' distances, and leave out bonds to metals.", "A label such as C1 counts that element's sites, in the structure's order.", "The formation energy is relative to graphite, H₂ molecules, O₂ molecules and N₂ molecules.", "Our list of phases has no other structure of this formula, so none was compared.", "In a crystal of molecules, the gap in r²SCAN+rVV10 was typically 35 to 45% narrower than by G₀W₀ in our tests."], "structure": {"cell": {"a": 3.397, "b": 17.121, "c": 10.598, "beta": 91.15}, "sites": [["C", "4e", 0.0202, 0.196, 0.0187], ["C", "4e", 0.3423, 0.0028, 0.6501], ["H", "4e", 0.0667, 0.5842, 0.5374], ["H", "4e", 0.1522, 0.199, 0.6023], ["H", "4e", 0.1988, 0.7155, 0.0881], ["H", "4e", 0.1858, 0.0949, 0.1073], ["H", "4e", 0.2571, 0.6903, 0.6518], ["H", "4e", 0.1875, 0.0337, 0.5759], ["H", "4e", 0.2724, 0.2191, 0.1897], ["O", "4e", 0.2062, 0.6066, 0.0451], ["O", "4e", 0.3222, 0.5176, 0.6607], ["O", "4e", 0.4356, 0.1188, 0.7393], ["O", "4e", 0.4753, 0.1185, 0.2752], ["N", "4e", 0.0581, 0.1192, 0.0295], ["N", "4e", 0.1307, 0.7267, 0.587], ["N", "4e", 0.1353, 0.2426, 0.1135], ["N", "4e", 0.3632, 0.5766, 0.1428], ["N", "4e", 0.5074, 0.5463, 0.7524]], "relaxed_in": "r²SCAN+rVV10", "before_relaxation": {"source": "a measured one from the Crystallography Open Database", "space_group": "P2_1/c", "cell": {"a": 3.497, "b": 17.157, "c": 10.822, "beta": 92.7}, "sites": [["C", "4e", 0.0344, 0.1951, 0.0179], ["C", "4e", 0.3478, 0.0039, 0.6499], ["H", "4e", 0.0123, 0.5887, 0.5332], ["H", "4e", 0.1335, 0.2078, 0.6044], ["H", "4e", 0.1444, 0.7227, 0.0914], ["H", "4e", 0.1722, 0.0985, 0.0963], ["H", "4e", 0.203, 0.6961, 0.6463], ["H", "4e", 0.2241, 0.0309, 0.5826], ["H", "4e", 0.2594, 0.2208, 0.1795], ["O", "4e", 0.184, 0.6057, 0.0506], ["O", "4e", 0.3087, 0.5181, 0.6644], ["O", "4e", 0.4717, 0.12, 0.735], ["O", "4e", 0.4945, 0.1176, 0.272], ["N", "4e", 0.0685, 0.1191, 0.0281], ["N", "4e", 0.122, 0.7264, 0.5849], ["N", "4e", 0.1563, 0.2413, 0.1113], ["N", "4e", 0.3508, 0.575, 0.1453], ["N", "4e", 0.4898, 0.5474, 0.7556]]}}, "values": {"formation_energy_eV_per_atom": -0.323, "energy_above_hull_meV_per_atom": 412, "cohesive_energy_eV_per_atom": 4.05, "band_gap_eV": 2.7, "gap_is_direct": false, "least_direct_gap_eV": 2.79, "density_g_per_cm3": 1.78, "volume_Å3_per_atom": 8.56, "magnetic_order": "none", "covalent_groups_of_non_metals_per_formula_unit": {"CH6N3": 1, "CHN2O4": 1}, "dimensions_of_bonding": 0, "is_polar": false, "nearest_neighbours_Å": {"H–N": 1.01, "C–H": 1.08, "O–N": 1.25, "C–N": 1.32}, "neighbours": {"C1": "3 N (1 at 1.32, 1 at 1.33 and 1 at 1.34 Å)", "C2": "1 H at 1.08 Å and 2 N at 1.36 Å (N–C–N 125°)", "H1, H3 and H5": "1 N at 1.01 to 1.02 Å, facing 1 O at 1.92 to 1.97 Å (N–H···O 161 to 178°)", "H2, H4 and H7": "1 N at 1.01 Å, facing 1 O at 2.06 to 2.21 Å (N–H···O 124 to 146°)", "H6": "1 C at 1.08 Å", "O1, O2, O3 and O4": "1 N at 1.25 to 1.26 Å", "N1, N2 and N3": "2 H at 1.01 to 1.02 Å (118 to 120° apart) and 1 C at 1.32 to 1.34 Å", "N4 and N5": "2 O at 1.25 to 1.26 Å and 1 C at 1.36 Å"}, "lowest_mixture_of_other_formulas": [{"formula": "NH4HCO3", "space_group": "Pccn", "share_of_atoms": 0.694, "formation_energy_eV_per_atom": -0.965, "structure_is_from": "the Materials Project"}, {"formula": "N2", "space_group": "P4_2/mnm", "share_of_atoms": 0.194, "formation_energy_eV_per_atom": -0.047, "structure_is_from": "the Materials Project"}, {"formula": "NH4CH2O2N", "space_group": "Ibam", "share_of_atoms": 0.076, "formation_energy_eV_per_atom": -0.731, "structure_is_from": "the Materials Project"}, {"formula": "C", "share_of_atoms": 0.035}], "energy_above_that_mixture_meV_per_atom": 412}, "measured": ["Measured at 100 K: a = 3.497 Å, b = 17.157 Å, c = 10.822 Å and β = 92.70° (Chem.Commun., 2013; COD 7109976). The relaxed volume is 5.0% smaller. In the measured cell, the relaxed fractional coordinates put every atom but H within 0.14 Å of its measured place, and every H within 0.24 Å. A measured place of H is often rough, above all where it was found with X-rays, which hardly see H and put it too near the atom that it is bonded to.", "Measured: volume 9.01 Å³/atom (100 K, diffraction)."], "notes_on_the_results": {"notes": ["DFT reaches this structure both by itself and after a learned potential has taken the relaxation's first steps. No distortion of lower symmetry was looked for, except any that an order of spins or orbitals brings, so the crystal may be unstable against one.", "The strongest bonds, judged by their lengths, form separate CH₆N₃ and CHN₂O₄ groups, and the shortest contact between those is H–O at 1.92 Å. Between atoms other than H it is O–N at 2.86 Å.", "No moments survive from a start with parallel spins.", "The band gap is indirect, from a point near k = (0.06, 0.03, 0.13) to the zone-boundary point k = (0.5, 0, −0.5). The least direct gap lies at a point near k = (0.06, 0.03, 0.24). Here k is in the reciprocal axes of the conventional cell."]}, "run_times": {"relaxation_and_ground_state": ["The learned potential PET-MAD, first guess at the structure, which DFT may not use (72 atoms): 42 s on 4 vCPUs (AMD EPYC).", "r²SCAN+rVV10 single point, 2 runs (72 atoms, 16 k-points, spin-polarised): 24 to 25 s each on 16 vCPUs (Intel Xeon).", "r²SCAN+rVV10 relaxation, 5 runs (72 atoms): from 11 s (16 k-points, 2 steps) to 59 s (72 k-points, 2 steps) on 16 vCPUs (Intel Xeon), summing to 2.7 min.", "r²SCAN+rVV10 single point with band energies, 3 runs (72 atoms, 16 k-points): from 23 s (bands at 15 k-points) to 61 s (bands at 55 k-points) on 16 vCPUs (Intel Xeon), summing to 1.8 min.", "Together these used 89 vCPU-minutes."]}}